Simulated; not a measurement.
{"formula": "RbKAgSb", "space_group": "P2_1/m", "property": "spin–orbit splittings at the band edges", "method": {"name": "r²SCAN with spin–orbit coupling", "program": "dft", "known_error": "In our tests on 11 semiconductors with no atom heavier than tellurium, r²SCAN's split-off energies were typically 5% under the measured ones (in Carrier and Wei, arXiv:cond-mat/0403409), while its gaps are usually too narrow, and its spin splittings have had only one test against measurement (Sakano et al., arXiv:1205.3005)."}, "notes": ["The bands, and so the gap, were made self-consistent with spin–orbit coupling, with no atom moved.", "The crystal has an inversion, which with time reversal keeps every level twofold, so no band's spins are split.", "Coordinates of k are in the reciprocal axes of the conventional cell.", "The remaining notes are on the crystal's structure and ground state.", "The gap in r²SCAN+rVV10 is typically 20 to 30% too narrow, by our tests."], "structure": {"cell": {"a": 6.491, "b": 6.281, "c": 7.081, "beta": 104.07}, "sites": [["Rb", "2e", 0.4553, 0.25, 0.8245], ["K", "2e", 0.8101, 0.25, 0.4958], ["Ag", "2a", 0, 0, 0], ["Sb", "2e", 0.2465, 0.25, 0.2727]], "relaxed_in": "r²SCAN+rVV10", "starting_structure": "a calculated one from the Open Quantum Materials Database"}, "values": {"r²SCAN_gap_without_the_coupling_eV": 1.41, "r²SCAN_gap_with_the_coupling_eV": 1.39, "valence_top_at": "zone-boundary point k = (0.5, 0, −0.5)", "conduction_bottom_at": "Γ", "valence_spin_splitting_meV": 0, "valence_spin_splitting_coefficient_α_eV_Å": 0, "conduction_spin_splitting_meV": 0, "conduction_spin_splitting_coefficient_α_eV_Å": 0}, "ground_state": {"method": "r²SCAN+rVV10", "program": "dft", "energy_above_hull_meV_per_atom": 0, "magnetic_order": "none"}, "notes_on_the_results": {"notes": ["Without the coupling, the valence edge at the zone-boundary point k = (0.5, 0, −0.5) has three levels within 529 meV. With it, the second pair of levels there lies 399 meV lower than the first, and the third 665 meV lower. The closest fit to one threefold level has a split-off energy of 322 meV. That doesn't count as a value, since levels so far apart may be unrelated, and fit by chance.", "Without the coupling, the conduction edge isn't a threefold level that lies clear of the other bands, so it gets no split-off energy."]}, "run_times": {"this_property": ["r²SCAN single point, 2 runs (8 atoms): 7 s (36 k-points) and 17 s (150 k-points) on 4 vCPUs (AMD EPYC).", "r²SCAN single point with band energies (8 atoms, 36 k-points, bands at 100 k-points): 9 s on 16 vCPUs (Intel Xeon).", "r²SCAN single point with band energies (8 atoms, 36 k-points, bands at 10 k-points): 10 s on 4 vCPUs (Intel Xeon).", "r²SCAN+SOC single point with band energies (8 atoms, 36 k-points, with a search for the band edges over many further k-points): 10 s on 16 vCPUs (AMD EPYC).", "Together these used 7.3 vCPU-minutes."]}}